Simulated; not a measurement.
{"formula": "K3NaAg2Sb2", "space_group": "Pm", "property": "orbital make-up of the electronic states", "method": {"name": "r²SCAN+rVV10, with Löwdin's projections of the states", "program": "our DFT code", "known_error": "In our tests on 61 crystals, our DFT code and VASP agreed within 0.05 eV on a centre and 1 point on a share nine times in ten, but another choice of orbitals often changes a share by 10 to 60% of itself, and typically moves a centre by 0.1 eV, or by 0.3 for an early metal's d and 0.7 for a metal's p."}, "notes": ["Our DFT code projects the states on free atoms' orbitals, made orthogonal by Löwdin's method, and our own script averages over energy, so counts and shares are approximate.", "A shell's centre is the mean energy of the middle 80% of its filled states, over all its element's atoms, and its marks are the means around their 10% and 90% points. Its count includes its share of the bonds, so a formally empty shell has one too.", "Energies are from the valence-band top, and states are counted down to −12 eV, or −17 for K 3p, Sb 5s and Sb 5p. A shell may have gaps between its marks, so its centre is a mean and needn't be a level. Weight in a distant band can pull a mark far out, and the centre too.", "The shares of the highest filled and the lowest empty state are means over any states that are degenerate with them. Those within 0.3 eV can differ, since a flatter band nearby can outweigh that state.", "These states are calculated without spin–orbit coupling, which would split Sb 5p.", "The remaining notes are on the crystal's structure and ground state.", "The gap in r²SCAN+rVV10 is typically 20 to 30% too narrow, by our tests."], "caution": "Some of these results are doubtful; see the notes after them.", "structure": {"cell": {"a": 6.313, "b": 6.03, "c": 6.78, "beta": 102.11}, "sites": [["K", "1a", 0, 0, 0], ["K", "1a", 0.3673, 0, 0.6694], ["K", "1b", 0.0905, 0.5, 0.358], ["Na", "1b", 0.7301, 0.5, 0.6848], ["Ag", "2c", 0.5457, 0.248, 0.189], ["Sb", "1a", 0.8155, 0, 0.4635], ["Sb", "1b", 0.2978, 0.5, 0.9027]], "relaxed_in": "r²SCAN+rVV10", "starting_structure": "a calculated one from the Open Quantum Materials Database"}, "values": {"filled_shells": {"K 3p": {"electrons_per_atom": 6.0, "centre_eV": -14.45, "lower_mark_eV": -14.6, "upper_mark_eV": -14.2}, "Ag 4d": {"electrons_per_atom": 9.9, "centre_eV": -4.0, "lower_mark_eV": -4.5, "upper_mark_eV": -3.4}, "Sb 5s": {"electrons_per_atom": 1.7, "centre_eV": -8.25, "lower_mark_eV": -8.7, "upper_mark_eV": -5.3}, "Sb 5p": {"electrons_per_atom": 4.5, "centre_eV": -1.0, "lower_mark_eV": -3.2, "upper_mark_eV": -0.3}}, "shares_within_0.3_eV_of_the_valence_band_top_percent": {"Sb 5p": 85, "Ag 4d": 6, "the rest": 9}, "shares_within_0.3_eV_of_the_conduction_band_bottom_percent": {"Sb 5p": 7, "Sb 5s": 1, "Ag 4d": 1, "the rest": 91}, "shares_of_the_highest_filled_state_percent": {"Sb 5p": 87, "Ag 4d": 6, "the rest": 7}, "shares_of_the_lowest_empty_state_percent": {"Sb 5p": 3, "Sb 5s": 2, "Ag 4d": 1, "the rest": 94}}, "ground_state": {"method": "r²SCAN+rVV10", "program": "our DFT code", "energy_above_hull_meV_per_atom": 15, "magnetic_order": "none"}, "notes_on_the_results": {"notes": ["The highest energy at which K 3p holds most of the states is −14.21 eV, and the next band begins 5.30 eV above that.", "The rest of the states lies in shells that aren't named, such as most elements' outer s, or in no orbital, as between the atoms. At the conduction-band bottom it is so large that the named shells are a poor description. Most metals' empty p shells aren't projected on, so their neighbours' counts and shares take in part of that weight."]}, "run_times": {"this_property": ["Our DFT code, r²SCAN+rVV10 single point with density of states (8 atoms, 4×4×4 k-mesh, 9×9×9 k-mesh for the density of states): 52 s on 16 vCPUs (Intel Xeon)."]}}